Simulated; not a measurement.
{"series": "The ions of WOₙH, in the gas", "what_changes": "the number of O ligands, n", "about": "These values are gathered from the members' own records, and the series may have further members that aren't given here. A pair of members is compared in the methods that have both. The methods disagree on it if two put it in opposite orders, each by more than any stated margin, and it's otherwise too close to tell if one is within that margin. Signs are counted likewise. A percentage is null where the mean size is within the margin. Agreement between methods doesn't show that they're right.", "quantities": [{"quantity": "the vertical ionisation energy, in eV", "methods_and_checks": ["Single points in PySCF, in a triple-zeta basis with diffuse functions (quadruple zeta for CCSD(T)), on ωB97X-D3(BJ) structures, with a shared spin–orbit shift and, unless the value is vertical, zero-point energy. A member may never have been made. The check that follows covers only the members that are marked as within it. On 24 measured vertical ionisation energies of transition metals' compounds (d⁰ and d¹⁰ halides and oxides, metallocenes and two carbonyls), ωB97M-V is off by a mean of 0.22 eV (2.3%), which passes the limit of 5% that was set beforehand, as do its trends."], "members": [{"member": "WH", "note": "The spin–orbit shift, which is only rough for a transition metal's ions, is 0.22 eV for this value.", "ωB97M-V": 7.93, "PBE0-D3(BJ)": 8.13, "r²SCAN-D4": 8.22, "B2GP-PLYP-D3(BJ)": 7.91, "CCSD(T)": 7.98}, {"member": "W(O)H", "ωB97M-V": 8.39, "PBE0-D3(BJ)": 8.43, "r²SCAN-D4": 8.42, "B2GP-PLYP-D3(BJ)": 8.23, "CCSD(T)": 8.24}, {"member": "WO2H", "ωB97M-V": 9.58, "PBE0-D3(BJ)": 9.56, "r²SCAN-D4": 9.54, "B2GP-PLYP-D3(BJ)": 9.23, "CCSD(T)": 9.3}], "agreement": {"margin": 0.05, "all methods": {"on_each_member's_sign": {"agree": 3, "disagree": 0}, "on_each_pair's_order": {"agree": 3, "disagree": 0}}, "PBE0-D3(BJ) against ωB97M-V": {"on_each_member's_sign": {"agree": 3, "disagree": 0}, "on_each_pair's_order": {"agree": 3, "disagree": 0}, "mean_difference": 0.0733, "mean_absolute_difference_as_percent_of_the_mean_size": 1.0, "mean_absolute_difference_in_changes_between_members_as_percent_of_their_mean_size": 13.3}, "r²SCAN-D4 against ωB97M-V": {"on_each_member's_sign": {"agree": 3, "disagree": 0}, "on_each_pair's_order": {"agree": 3, "disagree": 0}, "mean_difference": 0.0933, "mean_absolute_difference_as_percent_of_the_mean_size": 1.4, "mean_absolute_difference_in_changes_between_members_as_percent_of_their_mean_size": 20.0}, "B2GP-PLYP-D3(BJ) against ωB97M-V": {"on_each_member's_sign": {"agree": 3, "disagree": 0}, "on_each_pair's_order": {"agree": 3, "disagree": 0}, "mean_difference": -0.177, "mean_absolute_difference_as_percent_of_the_mean_size": 2.0, "mean_absolute_difference_in_changes_between_members_as_percent_of_their_mean_size": 20.0}, "CCSD(T) against ωB97M-V": {"on_each_member's_sign": {"agree": 3, "disagree": 0}, "on_each_pair's_order": {"agree": 3, "disagree": 0}, "mean_difference": -0.127, "mean_absolute_difference_as_percent_of_the_mean_size": 1.9, "mean_absolute_difference_in_changes_between_members_as_percent_of_their_mean_size": 20.0}}}, {"quantity": "the adiabatic ionisation energy, in eV", "methods_and_checks": ["Single points in PySCF, in a triple-zeta basis with diffuse functions (quadruple zeta for CCSD(T)), on ωB97X-D3(BJ) structures, with a shared spin–orbit shift and, unless the value is vertical, zero-point energy. A member may never have been made. Each ion has the lowest form that any start reached. Other isomers weren't searched for, and may lie lower. The check that follows covers only the members that are marked as within it. On 23 measured adiabatic ionisation energies of transition metals' compounds (small oxides, carbonyls, Cp compounds and three monofluorides), ωB97M-V is off by a mean of 0.22 eV (2.9%), which passes the limit of 5% that was set beforehand, as do its trends."], "members": [{"member": "WH", "note": "The spin–orbit shift, which is only rough for a transition metal's ions, is 0.23 eV for this value.", "ωB97M-V": 7.92, "PBE0-D3(BJ)": 8.12, "r²SCAN-D4": 8.21, "B2GP-PLYP-D3(BJ)": 7.9, "CCSD(T)": 7.98}, {"member": "W(O)H", "ωB97M-V": 7.93, "PBE0-D3(BJ)": 7.93, "r²SCAN-D4": 7.93, "B2GP-PLYP-D3(BJ)": 7.75, "CCSD(T)": 7.81}, {"member": "WO2H", "ωB97M-V": 9.09, "PBE0-D3(BJ)": 9.02, "r²SCAN-D4": 9.02, "B2GP-PLYP-D3(BJ)": 8.77, "CCSD(T)": 8.86}], "agreement": {"margin": 0.05, "all methods": {"on_each_member's_sign": {"agree": 3, "disagree": 0}, "on_each_pair's_order": {"agree": 2, "disagree": 0, "too_close_to_tell": 1}}, "PBE0-D3(BJ) against ωB97M-V": {"on_each_member's_sign": {"agree": 3, "disagree": 0}, "on_each_pair's_order": {"agree": 2, "disagree": 0, "too_close_to_tell": 1}, "mean_difference": 0.0433, "mean_absolute_difference_as_percent_of_the_mean_size": 1.1, "mean_absolute_difference_in_changes_between_members_as_percent_of_their_mean_size": 23.1}, "r²SCAN-D4 against ωB97M-V": {"on_each_member's_sign": {"agree": 3, "disagree": 0}, "on_each_pair's_order": {"agree": 2, "disagree": 0, "too_close_to_tell": 1}, "mean_difference": 0.0733, "mean_absolute_difference_as_percent_of_the_mean_size": 1.4, "mean_absolute_difference_in_changes_between_members_as_percent_of_their_mean_size": 30.8}, "B2GP-PLYP-D3(BJ) against ωB97M-V": {"on_each_member's_sign": {"agree": 3, "disagree": 0}, "on_each_pair's_order": {"agree": 2, "disagree": 0, "too_close_to_tell": 1}, "mean_difference": -0.173, "mean_absolute_difference_as_percent_of_the_mean_size": 2.1, "mean_absolute_difference_in_changes_between_members_as_percent_of_their_mean_size": 25.6}, "CCSD(T) against ωB97M-V": {"on_each_member's_sign": {"agree": 3, "disagree": 0}, "on_each_pair's_order": {"agree": 2, "disagree": 0, "too_close_to_tell": 1}, "mean_difference": -0.0967, "mean_absolute_difference_as_percent_of_the_mean_size": 1.6, "mean_absolute_difference_in_changes_between_members_as_percent_of_their_mean_size": 24.8}}}, {"quantity": "the adiabatic electron affinity, in eV", "methods_and_checks": ["Single points in PySCF, in a triple-zeta basis with diffuse functions (quadruple zeta for CCSD(T)), on ωB97X-D3(BJ) structures, with a shared spin–orbit shift and, unless the value is vertical, zero-point energy. A member may never have been made. Each ion has the lowest form that any start reached. Other isomers weren't searched for, and may lie lower. The check that follows covers only the members that are marked as within it. On 36 measured adiabatic electron affinities of transition metals' compounds (mostly oxides and carbonyls, with only two halides), ωB97M-V is off by a mean of 0.20 eV (9.8%), which passes the limit of 12% that was set beforehand, as do its trends."], "members": [{"member": "WH", "note": "The spin–orbit shift, which is only rough for a transition metal's ions, is 0.19 eV for this value. In the reference determinant of B2GP-PLYP-D3(BJ), WH⁻ is a mixture of spins (⟨S²⟩ is 6.48, against 6.00 for a pure quintet), which makes B2GP-PLYP-D3(BJ) less sure.", "ωB97M-V": 0.99, "PBE0-D3(BJ)": 0.74, "r²SCAN-D4": 0.75, "B2GP-PLYP-D3(BJ)": 0.84, "CCSD(T)": 1.02}, {"member": "W(O)H", "note": "In the reference determinant of B2GP-PLYP-D3(BJ), W(O)H⁻ is a mixture of spins (⟨S²⟩ is 2.16, against 2.00 for a pure triplet), which makes B2GP-PLYP-D3(BJ) less sure.", "ωB97M-V": 1.48, "PBE0-D3(BJ)": 1.3, "r²SCAN-D4": 1.27, "B2GP-PLYP-D3(BJ)": 1.38, "CCSD(T)": 1.52}, {"member": "WO2H", "note": "The methods disagree on the spin of WO2H⁻: the triplet is lower in PBE0-D3(BJ), by up to 0.04 eV. The relaxed WO2H⁻ is taken as the singlet in every method. In ωB97M-V, WO2H⁻ is a mixture of spins (⟨S²⟩ is 0.55, against 0.00 for a pure singlet), and no energy is corrected for that.", "ωB97M-V": 2.2, "PBE0-D3(BJ)": 2.05, "r²SCAN-D4": 2.05, "B2GP-PLYP-D3(BJ)": 1.95, "CCSD(T)": 2.09}], "agreement": {"margin": 0.05, "all methods": {"on_each_member's_sign": {"agree": 3, "disagree": 0}, "on_each_pair's_order": {"agree": 3, "disagree": 0}}, "PBE0-D3(BJ) against ωB97M-V": {"on_each_member's_sign": {"agree": 3, "disagree": 0}, "on_each_pair's_order": {"agree": 3, "disagree": 0}, "mean_difference": -0.193, "mean_absolute_difference_as_percent_of_the_mean_size": 12.4, "mean_absolute_difference_in_changes_between_members_as_percent_of_their_mean_size": 8.3}, "r²SCAN-D4 against ωB97M-V": {"on_each_member's_sign": {"agree": 3, "disagree": 0}, "on_each_pair's_order": {"agree": 3, "disagree": 0}, "mean_difference": -0.2, "mean_absolute_difference_as_percent_of_the_mean_size": 12.8, "mean_absolute_difference_in_changes_between_members_as_percent_of_their_mean_size": 7.4}, "B2GP-PLYP-D3(BJ) against ωB97M-V": {"on_each_member's_sign": {"agree": 3, "disagree": 0}, "on_each_pair's_order": {"agree": 3, "disagree": 0}, "mean_difference": -0.167, "mean_absolute_difference_as_percent_of_the_mean_size": 10.7, "mean_absolute_difference_in_changes_between_members_as_percent_of_their_mean_size": 12.4}, "CCSD(T) against ωB97M-V": {"on_each_member's_sign": {"agree": 3, "disagree": 0}, "on_each_pair's_order": {"agree": 3, "disagree": 0}, "mean_difference": -0.0133, "mean_absolute_difference_as_percent_of_the_mean_size": 3.9, "mean_absolute_difference_in_changes_between_members_as_percent_of_their_mean_size": 12.4}}}, {"quantity": "the peak of the total cross section for ionisation by electrons, in Å²", "methods_and_checks": ["The binary-encounter-Bethe (BEB) model, on PySCF's Hartree–Fock orbitals with its threshold moved to DFT's ionisation energy, or on G₀W₀'s levels from ωB97X-D3(BJ). Both have core potentials beyond Ne. On 1 measured peak cross section of a transition metal's compound, BEB on Hartree–Fock's levels is off by 0.30 Å² (2.0%), but that is too few to judge."], "members": [{"member": "WH", "BEB on Hartree–Fock's levels": 7.62, "BEB on G₀W₀'s levels": 8.11}, {"member": "W(O)H", "BEB on Hartree–Fock's levels": 6.67, "BEB on G₀W₀'s levels": 7.75}, {"member": "WO2H", "BEB on Hartree–Fock's levels": 7.09, "BEB on G₀W₀'s levels": 8.3}], "agreement": {"BEB on G₀W₀'s levels against BEB on Hartree–Fock's levels": {"on_each_member's_sign": {"agree": 3, "disagree": 0}, "on_each_pair's_order": {"agree": 2, "disagree": 1}, "mean_difference": 0.927, "mean_absolute_difference_as_percent_of_the_mean_size": 13.0, "mean_absolute_difference_in_changes_between_members_as_percent_of_their_mean_size": 75.8}}}, {"quantity": "the mean static electronic polarisability, in Å³", "methods_and_checks": ["ωB97M-V without its VV10 term, in PySCF, with all electrons in x2c-TZVPPall and diffuse functions. The polarisability is the electronic part alone, from the dipole in small static fields. The check that follows covers only the members that are marked as within it. On 16 measured polarisabilities (of hydrides, halides, three metallocenes and OsO4), ωB97M-V is off by a mean of 0.31 Å³ (3.6%), which passes the limit of 6% that was set beforehand, as do its trends."], "members": [{"member": "WH", "ωB97M-V": 9.4}, {"member": "W(O)H", "ωB97M-V": 7.73}, {"member": "WO2H", "ωB97M-V": 6.97}]}]}